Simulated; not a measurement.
{"formula": "Ti2O2(PO4)", "space_group": "C2/m", "property": "magnetic ground state among collinear orders", "method": {"name": "r²SCAN+U (U = 1.4 eV on Ti)", "program": "dft", "known_error": "On oxides and halides with a U in our tests, it told rightly whether a magnet has a net moment or is an antiferromagnet in 158 of 184, missed measured ordered moments by 0.3 μB on average, and gave an order to 10 of 11 that really have none. Its competing phases and elements may have used any of our builds. Put on one zero, their energies agreed within 0.13 meV per atom in nine of ten, but about one magnetic run in fifty ended in another state."}, "notes": ["The moments are spins alone, and a site's is that within a sphere whose radius is about 0.4 of its atom's shortest bond.", "A label such as Ti2 counts that element's sites, in the structure's order.", "A U can give moments to a compound with one d electron that really has none, as it does the metal SrVO₃, and VO₂, whose ions really pair.", "With a U, an order of the d orbitals can distort a crystal far more than it really does."], "caution": "Some of these results are doubtful; see the notes after them.", "values": {"magnetic_order": "antiferromagnetic", "kind_of_order_is_decided_in_this_method": false, "net_moment_μB_per_formula_unit": 0.0, "site_moments_μB": {"Ti2": [0.09, -0.09], "Ti1": [0.61, -0.61], "O2": [0.03, -0.03]}, "list_of_orders": [{"order": "the ground state's order (spins opposed in all of the Ti1–Ti1 pairs at 4.61 Å, all at 5.00 Å and all at 5.39 Å)", "energy_meV_per_magnetic_atom": -0.2}, {"order": "spins opposed in all of the Ti1–Ti1 pairs at 4.61 Å, all at 5.00 Å and half at 5.39 Å", "energy_meV_per_magnetic_atom": -0.2}, {"order": "spins opposed in all of the Ti1–Ti1 pairs at 4.61 Å, all at 5.00 Å and none at 5.39 Å", "energy_meV_per_magnetic_atom": -0.1}, {"order": "parallel spins", "energy_meV_per_magnetic_atom": 0}]}, "structure": {"cell": {"a": 13.287, "b": 9.515, "c": 5.878, "beta": 111.33}, "sites": [["Ti", "4i", 0.1531, 0, 0.3485], ["Ti", "4i", 0.3249, 0, 0.9905], ["P", "4g", 0, 0.2478, 0], ["O", "4i", 0.2356, 0, 0.6822], ["O", "4i", 0.2525, 0, 0.1867], ["O", "8j", 0.0558, 0.1576, 0.2256], ["O", "8j", 0.0832, 0.3419, 0.9472]], "relaxed_in": "r²SCAN+U (U = 1.4 eV on Ti)", "starting_structure": "a calculated one from the Alexandria database"}, "ground_state": {"method": "r²SCAN+U", "program": "dft", "energy_above_hull_meV_per_atom": 168}, "notes_on_the_results": {"notes": ["By their coarse meshes of k-points, the list's energies can be several meV off.", "The lowest orders that were compared lie within 1 meV per magnetic atom of each other, so in this method the crystal would order only below about 10 K, if at all, unless other pairs of spins couple more strongly.", "The crystal's relaxation began in space group Ibam with 18 atoms in the primitive cell, and didn't keep that symmetry.", "The magnetic order is undecided, since the lowest states are too close to rank with confidence. One of them has a net moment of 1.0 μB per formula unit, and the values are for another. Spins are opposed in all of the Ti1–Ti1 pairs at 4.61 Å and in all at 5.00 Å. The spins form alternating (100) layers, 2.4 to 3.8 Å apart.", "This is the lowest state found from 13 collinear starts. The list's distances and energies, per magnetic atom, are from rougher runs with fewer k-points, on the structure relaxed from parallel spins. With the full k-points, and relaxed only where that promised a gain, this state lies 0.2 meV per magnetic atom below parallel spins. Relaxing this order promised next to no gain, so its structure is the one to which the parallel start relaxed. The gap depends on the order: in r²SCAN+U and on the same k-points, another state, with a net moment of 1.0 μB per formula unit, has a gap that is 0.14 eV narrower. The list leaves out further states, from +0.1 up. The atoms that count as magnetic here are half of the Ti.", "The electrons with a U may settle in several states, and this is the lowest that a search found in this cell. The orbitals with a U have less symmetry than the starting structure, and the atoms were free to follow."]}}